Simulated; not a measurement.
{"formula": "Ag2MgSnTe4", "space_group": "I-4", "property": "effective masses", "method": {"name": "r²SCAN+rVV10 without spin–orbit coupling or phonons, as the bare bands' conductivity masses, averaged over each edge's carriers at 300 K", "program": "The DFT code and BoltzTraP2 26.3.1", "known_error": "In our tests against HSE06 with spin–orbit coupling, r²SCAN's mean masses were 8% off for the electrons of 12 semiconductors and 13% off for the holes of nine, which were mostly too light."}, "notes": ["A carrier's mass is the harmonic mean over directions.", "The distance to the next band is the least at one k-point, among the states within 0.1 eV of the edge.", "Spin–orbit coupling on its heavy atoms can change the masses markedly.", "The remaining notes are on the crystal's structure and ground state.", "r²SCAN+rVV10 puts Cu's and Ag's filled d levels too high, so such a compound's gap is typically 0.6 to 1.1 eV too narrow, and can close.", "With spin–orbit coupling a gap in r²SCAN+rVV10 is usually too narrow, so it needn't be nearer the real one than the gap without."], "structure": {"cell": {"a": 6.453, "c": 12.692}, "sites": [["Ag", "2a", 0, 0, 0], ["Ag", "2c", 0, 0.5, 0.25], ["Mg", "2b", 0, 0, 0.5], ["Sn", "2d", 0, 0.5, 0.75], ["Te", "8g", 0.2482, 0.25, 0.8759]], "relaxed_in": "r²SCAN+rVV10", "starting_structure": "a calculated one from the Alexandria database"}, "values": {"electron_mass_mₑ": 0.16, "electron_masses_by_direction_mₑ": {"in the ab plane": 0.16, "along c": 0.16}, "electron_density_of_states_mass_mₑ": 0.15, "effective_density_of_conduction_states_at_300_K_per_cm3": 1.5e+18, "conduction_bottom_at": "Γ", "distance_to_the_next_conduction_band_eV": 1.35, "hole_mass_mₑ": 0.57, "hole_masses_by_direction_mₑ": {"in the ab plane": 0.62, "along c": 0.49}, "hole_density_of_states_mass_mₑ": 0.72, "effective_density_of_valence_states_at_300_K_per_cm3": 1.5e+19, "valence_top_at": "Γ", "distance_to_the_next_valence_band_eV": 0.02}, "ground_state": {"method": "r²SCAN+rVV10", "program": "dft", "energy_above_hull_meV_per_atom": 35, "magnetic_order": "none"}, "run_times": {"this_property": ["r²SCAN+rVV10 single point with band energies (8 atoms, 5×5×5 k-mesh, bands at 34 k-points): 46 s on 4 vCPUs (Intel Xeon).", "r²SCAN+rVV10 single point with band energies, 5 runs (8 atoms, 5×5×5 k-mesh): from 33 s (bands at 182 k-points) to 52 s (bands at 263 k-points) on 16 vCPUs, summing to 3.4 min.", "BoltzTraP2, band interpolation and Boltzmann transport (8 atoms, 4 bands, 705 irreducible k-points): 17 s on 4 vCPUs (AMD EPYC).", "Together these used 58 vCPU-minutes."]}}